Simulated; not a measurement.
{"formula": "CaMgSiO4", "space_group": "Pnma", "property": "band gap", "method": {"name": "HSE06, without phonons or spin–orbit coupling, but for the values that name the coupling", "program": "dft"}, "caution": "The crystal's structure or ground state is in some doubt; see the notes after the results.", "structure": {"cell": {"a": 11.092, "b": 6.366, "c": 4.815}, "sites": [["Ca", "4c", 0.2236, 0.25, 0.4777], ["Mg", "4a", 0, 0, 0], ["Si", "4c", 0.4193, 0.25, 0.9109], ["O", "4c", 0.0518, 0.25, 0.7477], ["O", "4c", 0.4232, 0.25, 0.2469], ["O", "8d", 0.1469, 0.5448, 0.2723]], "relaxed_in": "r²SCAN", "starting_structure": "a measured one from the Crystallography Open Database"}, "values": {"band_gap_eV": 6.53, "gap_type": "direct", "valence_top_at": "Γ", "conduction_bottom_at": "Γ", "least_direct_gap_eV": 6.53, "band_gap_with_spin_orbit_eV": 6.53}, "ground_state": {"method": "r²SCAN", "program": "dft", "energy_above_hull_meV_per_atom": 0, "band_gap_eV": 5.46, "magnetic_order": "none"}, "notes_on_the_results": {"notes": ["Spin–orbit coupling doesn't change the gap in r²SCAN on this structure, and so is taken not to change HSE06's.", "The remaining notes are on the crystal's structure and ground state.", "Learned potentials relaxed some other structures of this formula and put them higher, and DFT didn't calculate them, so one may still be lower."], "on_the_method": {"known_error": "In our tests on 19 crystals other than halides to which it gave over 6 eV, HSE06 missed the measured gap, mostly an edge of absorption, by 0.65 eV on average, and was usually too narrow."}}, "run_times": {"this_property": ["HSE06 single point (28 atoms, 18 k-points): 27 s on 16 vCPUs (AMD EPYC).", "r²SCAN+SOC single point with band energies (28 atoms, 24 k-points, with a search for the band edges): 12 min on 16 vCPUs (Intel Xeon).", "Together these used 3.4 vCPU-hours.", "Of these, the runs added for a study of the band edges with spin–orbit coupling used 3.3 vCPU-hours."]}}